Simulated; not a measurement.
{"material": "amorphous La₀.₇P₀.₃O₁.₈ on GaN", "family": "amorphous insulators on GaN and silicon carbide", "design": {"channel": "GaN", "host": "La", "guest": "P", "share": 0.3, "nitrogen": 0}, "what": "one periodic stack of amorphous La₀.₇P₀.₃O₁.₈ and GaN(0001), with two interfaces", "formula": "Ga120La25H18N120O74P11", "method": "Quenched from the melt with the learned potential PET-MAD, and partly relaxed in r²SCAN with the channel's inner planes held. The barriers use this stack's line-up, HSE06 edges for the channel, and dielectric-dependent PBE0 edges for the vibrating glass. The channel is two mirrored halves, whose backs are capped with hydrogen and face each other across a gap.", "check_against_measurements": {"summary": "Barriers for holes were compared with 18 photoemission values from three groups, mostly of simple oxides on GaN. A change of insulator within one group's values was 0.63 eV off, against 1.03 eV for predicting no change, but among the metal oxides alone it was hardly better than predicting no change. Barriers for electrons failed the same check (1.6 eV off, no better than no change), and oxynitrides, the interface's own dipole and the other properties are unchecked.", "properties": {"barrier for holes": {"bar": "missed, with an error in a change of 0.63 eV, where 0.5 was allowed and predicting no change gives 1.03", "least_change_taken_as_resolved": "0.65 eV"}}, "failed": {"barrier for electrons": "an error in a change of 1.63 eV, against a bar of 0.50 and 1.60 for predicting no change"}}, "known_limit": "Against 12 measured cases on GaN and SiC, ten of this method's conduction edges were within about 0.8 eV, as often high as low. MgO's was about 3 eV too low, and that of an oxide of Al and Ti 1.5 eV too high. So a change in the barrier for electrons between insulators was no better than predicting none.", "caveats": ["By our own rule, a cell is partly crystallised if its cations' strongest Bragg peak is over half a perfect crystal's. Glassy ones have 0.15 to 0.4 of it, and some lie between.", "The hybrid's gaps of these glasses can miss those of real films by about 2 eV either way. Silica's is 9.9 eV against a measured 8.9 (Afanas'ev and Stesmans, 2000), and MgO's barriers on GaN are 2.3 eV for holes and 0.1 for electrons, against a measured 1.2 and 2.8 (Supardan and colleagues, 2019)."], "against_photoemission": "This very pair wasn't compared. In the check's La₂O₃ on GaN, the barrier for holes is 0.97 eV below one group's measured value. This design may miss by another amount.", "quench_ps": 13.8, "partly_crystallised": false, "strongest_bragg_peak_of_the_cations": 0.263, "barriers_ev": {"electrons": 3.099, "holes": 0.008}, "r2scan_gap_at_one_k_point_ev": 1.63, "largest_force_left_ev_angstrom": 0.141, "structure_from_learned_potential": {"lattice_angstrom": [[9.567, 5.524, 0.0], [-9.567, 5.524, 0.0], [0.0, 0.0, 46.434]], "sites_fractional": [["Ga", 0.996, 0.4988, 0.6019], ["Ga", 0.1682, 0.8321, 0.6065], ["Ga", 0.0072, 0.0026, 0.6047], ["Ga", 0.1666, 0.337, 0.6004], ["Ga", 0.3339, 0.6644, 0.6003], ["Ga", 0.3364, 0.1658, 0.6038], ["Ga", 0.4964, 0.4976, 0.6076], ["Ga", 0.6682, 0.8304, 0.6012], ["Ga", 0.501, 0.9953, 0.6016], ["Ga", 0.665, 0.328, 0.6041], ["Ga", 0.8291, 0.6602, 0.6057], ["Ga", 0.8361, 0.1672, 0.6029], ["N", 0.1657, 0.6653, 0.5908], ["N", 0.3343, 0.998, 0.5908], ["N", 0.1698, 0.1692, 0.5907], ["N", 0.336, 0.499, 0.5895], ["N", 0.5016, 0.8308, 0.588], ["N", 0.4989, 0.3338, 0.5911], ["N", 0.6637, 0.661, 0.5912], ["N", 0.8382, 1.0, 0.5917], ["N", 0.6681, 0.1616, 0.5901], ["N", 0.83, 0.4968, 0.5899], ["N", 0.9991, 0.8313, 0.5922], ["N", 0.9979, 0.3328, 0.5883], ["Ga", 0.1662, 0.667, 0.548], ["Ga", 0.3329, 0.9994, 0.5483], ["Ga", 0.1672, 0.1665, 0.548], ["Ga", 0.3352, 0.5, 0.5475], ["Ga", 0.5004, 0.8334, 0.5467], ["Ga", 0.4998, 0.334, 0.5488], ["Ga", 0.666, 0.6644, 0.5487], ["Ga", 0.8346, 0.0004, 0.5482], ["Ga", 0.6671, 0.1666, 0.5478], ["Ga", 0.8324, 0.4998, 0.5481], ["Ga", 0.9996, 0.8324, 0.5492], ["Ga", 0.9994, 0.3335, 0.5469], ["N", 0.0, 0.5, 0.5345], ["N", 0.1667, 0.8333, 0.5345], ["N", 0.0, 0.0, 0.5345], ["N", 0.1667, 0.3333, 0.5345], ["N", 0.3333, 0.6667, 0.5345], ["N", 0.3333, 0.1667, 0.5345], ["N", 0.5, 0.5, 0.5345], ["N", 0.6667, 0.8333, 0.5345], ["N", 0.5, 0.0, 0.5345], ["N", 0.6667, 0.3333, 0.5345], ["N", 0.8333, 0.6667, 0.5345], ["N", 0.8333, 0.1667, 0.5345], ["Ga", 0.0, 0.5, 0.4924], ["Ga", 0.1667, 0.8333, 0.4924], ["Ga", 0.0, 0.0, 0.4924], ["Ga", 0.1667, 0.3333, 0.4924], ["Ga", 0.3333, 0.6667, 0.4924], ["Ga", 0.3333, 0.1667, 0.4924], ["Ga", 0.5, 0.5, 0.4924], ["Ga", 0.6667, 0.8333, 0.4924], ["Ga", 0.5, 0.0, 0.4924], ["Ga", 0.6667, 0.3333, 0.4924], ["Ga", 0.8333, 0.6667, 0.4924], ["Ga", 0.8333, 0.1667, 0.4924], ["N", 0.1667, 0.6667, 0.4786], ["N", 0.3333, 1.0, 0.4786], ["N", 0.1667, 0.1667, 0.4786], ["N", 0.3333, 0.5, 0.4786], ["N", 0.5, 0.8333, 0.4786], ["N", 0.5, 0.3333, 0.4786], ["N", 0.6667, 0.6667, 0.4786], ["N", 0.8333, 1.0, 0.4786], ["N", 0.6667, 0.1667, 0.4786], ["N", 0.8333, 0.5, 0.4786], ["N", 0.0, 0.8333, 0.4786], ["N", 1.0, 0.3333, 0.4786], ["Ga", 0.1667, 0.6667, 0.4364], ["Ga", 0.3333, 1.0, 0.4364], ["Ga", 0.1667, 0.1667, 0.4364], ["Ga", 0.3333, 0.5, 0.4364], ["Ga", 0.5, 0.8333, 0.4364], ["Ga", 0.5, 0.3333, 0.4364], ["Ga", 0.6667, 0.6667, 0.4364], ["Ga", 0.8333, 1.0, 0.4364], ["Ga", 0.6667, 0.1667, 0.4364], ["Ga", 0.8333, 0.5, 0.4364], ["Ga", 0.0, 0.8333, 0.4364], ["Ga", 1.0, 0.3333, 0.4364], ["N", 0.0, 0.5, 0.4227], ["N", 0.1667, 0.8333, 0.4227], ["N", 0.0, 0.0, 0.4227], ["N", 0.1667, 0.3333, 0.4227], ["N", 0.3333, 0.6667, 0.4227], ["N", 0.3333, 0.1667, 0.4227], ["N", 0.5, 0.5, 0.4227], ["N", 0.6667, 0.8333, 0.4227], ["N", 0.5, 0.0, 0.4227], ["N", 0.6667, 0.3333, 0.4227], ["N", 0.8333, 0.6667, 0.4227], ["N", 0.8333, 0.1667, 0.4227], ["Ga", 0.0, 0.5, 0.3805], ["Ga", 0.1667, 0.8333, 0.3805], ["Ga", 0.0, 0.0, 0.3805], ["Ga", 0.1667, 0.3333, 0.3805], ["Ga", 0.3333, 0.6667, 0.3805], ["Ga", 0.3333, 0.1667, 0.3805], ["Ga", 0.5, 0.5, 0.3805], ["Ga", 0.6667, 0.8333, 0.3805], ["Ga", 0.5, 0.0, 0.3805], ["Ga", 0.6667, 0.3333, 0.3805], ["Ga", 0.8333, 0.6667, 0.3805], ["Ga", 0.8333, 0.1667, 0.3805], ["N", 0.1667, 0.6667, 0.3667], ["N", 0.3333, 1.0, 0.3667], ["N", 0.1667, 0.1667, 0.3667], ["N", 0.3333, 0.5, 0.3667], ["N", 0.5, 0.8333, 0.3667], ["N", 0.5, 0.3333, 0.3667], ["N", 0.6667, 0.6667, 0.3667], ["N", 0.8333, 1.0, 0.3667], ["N", 0.6667, 0.1667, 0.3667], ["N", 0.8333, 0.5, 0.3667], ["N", 0.0, 0.8333, 0.3667], ["N", 1.0, 0.3333, 0.3667], ["H", 0.3333, 1.0, 0.3448], ["H", 0.1667, 0.1667, 0.3448], ["H", 0.3333, 0.5, 0.3448], ["H", 0.5, 0.8333, 0.3448], ["H", 0.6667, 0.6667, 0.3448], ["H", 0.6667, 0.1667, 0.3448], ["H", 0.8333, 0.5, 0.3448], ["H", 0.0, 0.8333, 0.3448], ["H", 1.0, 0.3333, 0.3448], ["Ga", 0.0015, 0.4993, 0.9963], ["Ga", 0.1627, 0.8306, 0.0102], ["Ga", 0.9975, 0.9956, 0.9988], ["Ga", 0.1665, 0.3385, 0.9987], ["Ga", 0.3348, 0.6661, 0.003], ["Ga", 0.3251, 0.1675, 0.9989], ["Ga", 0.4994, 0.5015, 0.0028], ["Ga", 0.6653, 0.8318, 0.0026], ["Ga", 0.4984, 0.9972, 0.0011], ["Ga", 0.665, 0.33, 0.997], ["Ga", 0.8307, 0.6618, 0.998], ["Ga", 0.837, 0.1665, 0.9982], ["N", 0.1666, 0.6643, 0.014], ["N", 0.3307, 0.0017, 0.0139], ["N", 0.1606, 0.1666, 0.0133], ["N", 0.3328, 0.4996, 0.0153], ["N", 0.4997, 0.8329, 0.0154], ["N", 0.4974, 0.3311, 0.0123], ["N", 0.6685, 0.6663, 0.0144], ["N", 0.8325, 0.9977, 0.0134], ["N", 0.6667, 0.1652, 0.0125], ["N", 0.833, 0.4966, 0.0121], ["N", 0.9945, 0.8285, 0.0145], ["N", 0.9987, 0.3353, 0.013], ["Ga", 0.1658, 0.663, 0.0571], ["Ga", 0.3356, 0.003, 0.057], ["Ga", 0.1657, 0.1671, 0.0553], ["Ga", 0.3326, 0.4986, 0.0568], ["Ga", 0.5005, 0.8336, 0.057], ["Ga", 0.5005, 0.3327, 0.0554], ["Ga", 0.6676, 0.6667, 0.0564], ["Ga", 0.8338, 0.0008, 0.0557], ["Ga", 0.6682, 0.1678, 0.0551], ["Ga", 0.8335, 0.4992, 0.0546], ["Ga", 0.9961, 0.8329, 0.057], ["Ga", 0.9998, 0.3336, 0.0551], ["N", 0.0, 0.5, 0.0697], ["N", 0.1667, 0.8333, 0.0697], ["N", 0.0, 0.0, 0.0697], ["N", 0.1667, 0.3333, 0.0697], ["N", 0.3333, 0.6667, 0.0697], ["N", 0.3333, 0.1667, 0.0697], ["N", 0.5, 0.5, 0.0697], ["N", 0.6667, 0.8333, 0.0697], ["N", 0.5, 0.0, 0.0697], ["N", 0.6667, 0.3333, 0.0697], ["N", 0.8333, 0.6667, 0.0697], ["N", 0.8333, 0.1667, 0.0697], ["Ga", 0.0, 0.5, 0.1119], ["Ga", 0.1667, 0.8333, 0.1119], ["Ga", 0.0, 0.0, 0.1119], ["Ga", 0.1667, 0.3333, 0.1119], ["Ga", 0.3333, 0.6667, 0.1119], ["Ga", 0.3333, 0.1667, 0.1119], ["Ga", 0.5, 0.5, 0.1119], ["Ga", 0.6667, 0.8333, 0.1119], ["Ga", 0.5, 0.0, 0.1119], ["Ga", 0.6667, 0.3333, 0.1119], ["Ga", 0.8333, 0.6667, 0.1119], ["Ga", 0.8333, 0.1667, 0.1119], ["N", 0.1667, 0.6667, 0.1257], ["N", 0.3333, 1.0, 0.1257], ["N", 0.1667, 0.1667, 0.1257], ["N", 0.3333, 0.5, 0.1257], ["N", 0.5, 0.8333, 0.1257], ["N", 0.5, 0.3333, 0.1257], ["N", 0.6667, 0.6667, 0.1257], ["N", 0.8333, 1.0, 0.1257], ["N", 0.6667, 0.1667, 0.1257], ["N", 0.8333, 0.5, 0.1257], ["N", 0.0, 0.8333, 0.1257], ["N", 1.0, 0.3333, 0.1257], ["Ga", 0.1667, 0.6667, 0.1678], ["Ga", 0.3333, 1.0, 0.1678], ["Ga", 0.1667, 0.1667, 0.1678], ["Ga", 0.3333, 0.5, 0.1678], ["Ga", 0.5, 0.8333, 0.1678], ["Ga", 0.5, 0.3333, 0.1678], ["Ga", 0.6667, 0.6667, 0.1678], ["Ga", 0.8333, 1.0, 0.1678], ["Ga", 0.6667, 0.1667, 0.1678], ["Ga", 0.8333, 0.5, 0.1678], ["Ga", 0.0, 0.8333, 0.1678], ["Ga", 1.0, 0.3333, 0.1678], ["N", 0.0, 0.5, 0.1816], ["N", 0.1667, 0.8333, 0.1816], ["N", 0.0, 0.0, 0.1816], ["N", 0.1667, 0.3333, 0.1816], ["N", 0.3333, 0.6667, 0.1816], ["N", 0.3333, 0.1667, 0.1816], ["N", 0.5, 0.5, 0.1816], ["N", 0.6667, 0.8333, 0.1816], ["N", 0.5, 0.0, 0.1816], ["N", 0.6667, 0.3333, 0.1816], ["N", 0.8333, 0.6667, 0.1816], ["N", 0.8333, 0.1667, 0.1816], ["Ga", 0.0, 0.5, 0.2237], ["Ga", 0.1667, 0.8333, 0.2237], ["Ga", 0.0, 0.0, 0.2237], ["Ga", 0.1667, 0.3333, 0.2237], ["Ga", 0.3333, 0.6667, 0.2237], ["Ga", 0.3333, 0.1667, 0.2237], ["Ga", 0.5, 0.5, 0.2237], ["Ga", 0.6667, 0.8333, 0.2237], ["Ga", 0.5, 0.0, 0.2237], ["Ga", 0.6667, 0.3333, 0.2237], ["Ga", 0.8333, 0.6667, 0.2237], ["Ga", 0.8333, 0.1667, 0.2237], ["N", 0.1667, 0.6667, 0.2375], ["N", 0.3333, 1.0, 0.2375], ["N", 0.1667, 0.1667, 0.2375], ["N", 0.3333, 0.5, 0.2375], ["N", 0.5, 0.8333, 0.2375], ["N", 0.5, 0.3333, 0.2375], ["N", 0.6667, 0.6667, 0.2375], ["N", 0.8333, 1.0, 0.2375], ["N", 0.6667, 0.1667, 0.2375], ["N", 0.8333, 0.5, 0.2375], ["N", 0.0, 0.8333, 0.2375], ["N", 1.0, 0.3333, 0.2375], ["H", 0.3333, 1.0, 0.2595], ["H", 0.1667, 0.1667, 0.2595], ["H", 0.3333, 0.5, 0.2595], ["H", 0.5, 0.8333, 0.2595], ["H", 0.6667, 0.6667, 0.2595], ["H", 0.6667, 0.1667, 0.2595], ["H", 0.8333, 0.5, 0.2595], ["H", 0.0, 0.8333, 0.2595], ["H", 1.0, 0.3333, 0.2595], ["P", 0.5308, 0.3982, 0.7952], ["La", 0.7554, 0.5894, 0.8506], ["O", 0.9728, 0.4636, 0.6428], ["O", 0.7439, 0.2621, 0.8979], ["O", 0.5023, 0.5392, 0.9619], ["O", 0.3139, 0.1325, 0.6443], ["O", 0.571, 0.6194, 0.8534], ["O", 0.6002, 0.6363, 0.7238], ["O", 0.924, 0.3048, 0.7893], ["O", 0.8102, 0.6892, 0.7572], ["O", 0.9954, 0.9691, 0.9601], ["La", 0.4635, 0.3272, 0.9289], ["O", 0.3864, 0.9108, 0.8539], ["P", 0.622, 0.1897, 0.7172], ["O", 0.4082, 0.7867, 0.8114], ["O", 0.4332, 0.0879, 0.9104], ["La", 0.2709, 0.9344, 0.9409], ["O", 0.7098, 0.9242, 0.9015], ["O", 0.8555, 0.6619, 0.8956], ["O", 0.9949, 0.4232, 0.7322], ["O", 0.6279, 0.8016, 0.961], ["O", 0.9225, 0.5773, 0.81], ["La", 0.1487, 0.8955, 0.8694], ["O", 0.6059, 0.3497, 0.7742], ["O", 0.161, 0.7302, 0.7008], ["O", 0.0366, 0.9842, 0.8975], ["O", 0.1719, 0.8284, 0.6454], ["La", 0.205, 0.549, 0.9146], ["O", 0.6095, 0.0775, 0.6954], ["O", 0.2737, 0.5572, 0.8667], ["La", 0.3221, 0.4953, 0.6821], ["O", 0.7001, 0.9652, 0.8394], ["O", 0.7332, 0.3345, 0.7086], ["O", 0.2021, 0.7612, 0.9082], ["O", 0.9531, 0.8403, 0.84], ["O", 0.039, 0.3639, 0.6844], ["O", 0.8416, 0.8346, 0.7124], ["O", 0.4874, 0.0446, 0.8083], ["P", 0.8803, 0.3017, 0.8813], ["P", 0.0025, 0.3479, 0.6519], ["La", 0.5255, 0.7819, 0.8666], ["O", 0.0487, 0.0322, 0.6454], ["O", 0.2308, 0.8732, 0.8116], ["P", 0.2141, 0.7365, 0.7325], ["O", 0.1609, 0.0435, 0.7694], ["La", 0.9975, 0.8401, 0.7908], ["O", 0.0975, 0.6962, 0.7544], ["O", 0.3745, 0.6797, 0.6405], ["O", 0.6557, 0.3262, 0.9574], ["O", 0.2782, 0.3374, 0.9053], ["La", 0.3789, 0.0983, 0.766], ["La", 0.5194, 0.1789, 0.8626], ["O", 0.1163, 0.2681, 0.8345], ["P", 0.5059, 0.8142, 0.652], ["La", 0.8638, 0.4621, 0.7666], ["O", 0.2368, 0.4889, 0.7934], ["La", 0.0846, 0.4764, 0.8275], ["O", 0.645, 0.1458, 0.7472], ["O", 0.0319, 0.5328, 0.9575], ["O", 0.6406, 0.2936, 0.6418], ["O", 0.8487, 0.1506, 0.9591], ["La", 0.7334, 0.07, 0.7957], ["O", 0.4899, 0.7972, 0.6844], ["O", 0.6285, 0.8798, 0.7622], ["La", 0.1182, 0.2374, 0.7838], ["O", 0.2983, 0.1269, 0.8566], ["P", 0.3754, 0.8998, 0.8207], ["O", 0.4753, 0.1803, 0.7151], ["P", 0.0274, 0.3194, 0.7194], ["O", 0.3729, 0.3041, 0.7887], ["O", 0.7994, 0.5965, 0.7081], ["O", 0.4939, 0.9423, 0.6416], ["O", 0.9255, 0.0282, 0.7993], ["O", 0.4718, 0.486, 0.6476], ["La", 0.4395, 0.6495, 0.7736], ["O", 0.1767, 0.3523, 0.7252], ["O", 0.1481, 0.3863, 0.639], ["O", 0.1833, 0.3664, 0.9602], ["O", 0.222, 0.2541, 0.6745], ["O", 0.4696, 0.9661, 0.9625], ["La", 0.8318, 0.8211, 0.9239], ["O", 0.9802, 0.4597, 0.8866], ["La", 0.3566, 0.9607, 0.6829], ["P", 0.4934, 0.6672, 0.9507], ["O", 0.2934, 0.655, 0.7332], ["O", 0.9206, 0.1663, 0.7224], ["O", 0.5592, 0.3682, 0.8263], ["O", 0.9474, 0.2199, 0.8934], ["O", 0.8124, 0.6336, 0.6448], ["La", 0.849, 0.5012, 0.9296], ["O", 0.5749, 0.5517, 0.7925], ["O", 0.1726, 0.0156, 0.6881], ["O", 0.326, 0.896, 0.7353], ["O", 0.5659, 0.3842, 0.8848], ["O", 0.3016, 0.1523, 0.9594], ["La", 0.344, 0.3806, 0.8581], ["O", 0.8492, 0.2756, 0.8492], ["O", 0.8251, 0.6586, 0.9589], ["O", 0.6446, 0.8305, 0.6417], ["La", 0.7002, 0.9438, 0.7191], ["P", 0.1874, 0.1134, 0.6633], ["La", 0.6579, 0.0635, 0.9308], ["O", 0.8878, 0.2022, 0.6433], ["La", 0.0771, 0.1763, 0.9326], ["O", 0.4789, 0.6586, 0.9183], ["P", 0.7583, 0.6871, 0.7268], ["La", 0.9307, 0.046, 0.8524], ["O", 0.3624, 0.6676, 0.9624], ["La", 0.9849, 0.7704, 0.6768], ["La", 0.6346, 0.4294, 0.6732]]}, "structure_after_r2scan": {"lattice_angstrom": [[9.567, 5.524, 0.0], [-9.567, 5.524, 0.0], [0.0, 0.0, 46.434]], "sites_fractional": [["Ga", 0.9965, 0.5004, 0.6023], ["Ga", 0.1694, 0.8342, 0.6068], ["Ga", 0.0079, 0.004, 0.6052], ["Ga", 0.1679, 0.34, 0.6012], ["Ga", 0.3345, 0.6654, 0.6016], ["Ga", 0.3376, 0.168, 0.6045], ["Ga", 0.4981, 0.4986, 0.6082], ["Ga", 0.6687, 0.8317, 0.6017], ["Ga", 0.5025, 0.9976, 0.6023], ["Ga", 0.6656, 0.3292, 0.6048], ["Ga", 0.8301, 0.6619, 0.6058], ["Ga", 0.8384, 0.1697, 0.6038], ["N", 0.1669, 0.6665, 0.5909], ["N", 0.3362, 0.0006, 0.5908], ["N", 0.1705, 0.1715, 0.591], ["N", 0.3378, 0.5012, 0.5898], ["N", 0.5018, 0.8322, 0.5883], ["N", 0.4996, 0.3349, 0.591], ["N", 0.6645, 0.6629, 0.5911], ["N", 0.8389, 0.0017, 0.5918], ["N", 0.67, 0.1631, 0.5904], ["N", 0.8306, 0.4979, 0.5899], ["N", 0.0004, 0.8335, 0.5919], ["N", 0.999, 0.3346, 0.5883], ["Ga", 0.1665, 0.6672, 0.5485], ["Ga", 0.3332, 0.9999, 0.5486], ["Ga", 0.1674, 0.1671, 0.5484], ["Ga", 0.3354, 0.5004, 0.548], ["Ga", 0.5003, 0.8334, 0.5472], ["Ga", 0.4998, 0.3343, 0.5491], ["Ga", 0.6659, 0.6646, 0.5489], ["Ga", 0.8347, 0.0007, 0.5486], ["Ga", 0.6674, 0.1668, 0.5483], ["Ga", 0.8324, 0.4998, 0.5484], ["Ga", 0.9997, 0.8327, 0.5494], ["Ga", 0.9995, 0.3336, 0.5472], ["N", 0.0, 0.5, 0.5345], ["N", 0.1667, 0.8333, 0.5345], ["N", 0.0, 0.0, 0.5345], ["N", 0.1667, 0.3333, 0.5345], ["N", 0.3333, 0.6667, 0.5345], ["N", 0.3333, 0.1667, 0.5345], ["N", 0.5, 0.5, 0.5345], ["N", 0.6667, 0.8333, 0.5345], ["N", 0.5, 0.0, 0.5345], ["N", 0.6667, 0.3333, 0.5345], ["N", 0.8333, 0.6667, 0.5345], ["N", 0.8333, 0.1667, 0.5345], ["Ga", 0.0, 0.5, 0.4924], ["Ga", 0.1667, 0.8333, 0.4924], ["Ga", 0.0, 0.0, 0.4924], ["Ga", 0.1667, 0.3333, 0.4924], ["Ga", 0.3333, 0.6667, 0.4924], ["Ga", 0.3333, 0.1667, 0.4924], ["Ga", 0.5, 0.5, 0.4924], ["Ga", 0.6667, 0.8333, 0.4924], ["Ga", 0.5, 0.0, 0.4924], ["Ga", 0.6667, 0.3333, 0.4924], ["Ga", 0.8333, 0.6667, 0.4924], ["Ga", 0.8333, 0.1667, 0.4924], ["N", 0.1667, 0.6667, 0.4786], ["N", 0.3333, 1.0, 0.4786], ["N", 0.1667, 0.1667, 0.4786], ["N", 0.3333, 0.5, 0.4786], ["N", 0.5, 0.8333, 0.4786], ["N", 0.5, 0.3333, 0.4786], ["N", 0.6667, 0.6667, 0.4786], ["N", 0.8333, 1.0, 0.4786], ["N", 0.6667, 0.1667, 0.4786], ["N", 0.8333, 0.5, 0.4786], ["N", 0.0, 0.8333, 0.4786], ["N", 1.0, 0.3333, 0.4786], ["Ga", 0.1667, 0.6667, 0.4364], ["Ga", 0.3333, 1.0, 0.4364], ["Ga", 0.1667, 0.1667, 0.4364], ["Ga", 0.3333, 0.5, 0.4364], ["Ga", 0.5, 0.8333, 0.4364], ["Ga", 0.5, 0.3333, 0.4364], ["Ga", 0.6667, 0.6667, 0.4364], ["Ga", 0.8333, 1.0, 0.4364], ["Ga", 0.6667, 0.1667, 0.4364], ["Ga", 0.8333, 0.5, 0.4364], ["Ga", 0.0, 0.8333, 0.4364], ["Ga", 1.0, 0.3333, 0.4364], ["N", 0.0, 0.5, 0.4227], ["N", 0.1667, 0.8333, 0.4227], ["N", 0.0, 0.0, 0.4227], ["N", 0.1667, 0.3333, 0.4227], ["N", 0.3333, 0.6667, 0.4227], ["N", 0.3333, 0.1667, 0.4227], ["N", 0.5, 0.5, 0.4227], ["N", 0.6667, 0.8333, 0.4227], ["N", 0.5, 0.0, 0.4227], ["N", 0.6667, 0.3333, 0.4227], ["N", 0.8333, 0.6667, 0.4227], ["N", 0.8333, 0.1667, 0.4227], ["Ga", 0.0, 0.5, 0.3805], ["Ga", 0.1667, 0.8333, 0.3805], ["Ga", 0.0, 0.0, 0.3805], ["Ga", 0.1667, 0.3333, 0.3805], ["Ga", 0.3333, 0.6667, 0.3805], ["Ga", 0.3333, 0.1667, 0.3805], ["Ga", 0.5, 0.5, 0.3805], ["Ga", 0.6667, 0.8333, 0.3805], ["Ga", 0.5, 0.0, 0.3805], ["Ga", 0.6667, 0.3333, 0.3805], ["Ga", 0.8333, 0.6667, 0.3805], ["Ga", 0.8333, 0.1667, 0.3805], ["N", 0.1667, 0.6667, 0.3667], ["N", 0.3333, 1.0, 0.3667], ["N", 0.1667, 0.1667, 0.3667], ["N", 0.3333, 0.5, 0.3667], ["N", 0.5, 0.8333, 0.3667], ["N", 0.5, 0.3333, 0.3667], ["N", 0.6667, 0.6667, 0.3667], ["N", 0.8333, 1.0, 0.3667], ["N", 0.6667, 0.1667, 0.3667], ["N", 0.8333, 0.5, 0.3667], ["N", 0.0, 0.8333, 0.3667], ["N", 1.0, 0.3333, 0.3667], ["H", 0.3333, 1.0, 0.3448], ["H", 0.1667, 0.1667, 0.3448], ["H", 0.3333, 0.5, 0.3448], ["H", 0.5, 0.8333, 0.3448], ["H", 0.6667, 0.6667, 0.3448], ["H", 0.6667, 0.1667, 0.3448], ["H", 0.8333, 0.5, 0.3448], ["H", 0.0, 0.8333, 0.3448], ["H", 1.0, 0.3333, 0.3448], ["Ga", 0.001, 0.5002, 0.9964], ["Ga", 0.1632, 0.8319, 0.0092], ["Ga", 0.9976, 0.9978, 0.9986], ["Ga", 0.166, 0.3404, 0.9989], ["Ga", 0.3348, 0.6674, 0.0026], ["Ga", 0.3254, 0.1698, 0.9983], ["Ga", 0.4993, 0.5035, 0.0022], ["Ga", 0.6656, 0.8334, 0.0023], ["Ga", 0.5, 0.9992, 0.0008], ["Ga", 0.6662, 0.333, 0.9967], ["Ga", 0.8304, 0.6641, 0.9979], ["Ga", 0.8374, 0.168, 0.9983], ["N", 0.1673, 0.6659, 0.0141], ["N", 0.3313, 0.0033, 0.0136], ["N", 0.1612, 0.1682, 0.0134], ["N", 0.3336, 0.5017, 0.0154], ["N", 0.5, 0.8341, 0.0154], ["N", 0.4979, 0.3336, 0.0123], ["N", 0.6679, 0.6677, 0.0145], ["N", 0.8323, 0.9986, 0.0137], ["N", 0.6674, 0.1677, 0.0127], ["N", 0.8335, 0.4993, 0.0124], ["N", 0.9956, 0.8305, 0.0143], ["N", 0.9985, 0.3368, 0.0135], ["Ga", 0.1658, 0.6634, 0.0567], ["Ga", 0.3355, 0.0032, 0.0565], ["Ga", 0.1658, 0.1673, 0.0551], ["Ga", 0.3328, 0.4989, 0.0565], ["Ga", 0.5005, 0.8337, 0.0567], ["Ga", 0.5005, 0.3332, 0.055], ["Ga", 0.6674, 0.6668, 0.0561], ["Ga", 0.8337, 0.0008, 0.0555], ["Ga", 0.6684, 0.1683, 0.0548], ["Ga", 0.8334, 0.4995, 0.0544], ["Ga", 0.9962, 0.8329, 0.0565], ["Ga", 0.9996, 0.3338, 0.055], ["N", 0.0, 0.5, 0.0697], ["N", 0.1667, 0.8333, 0.0697], ["N", 0.0, 0.0, 0.0697], ["N", 0.1667, 0.3333, 0.0697], ["N", 0.3333, 0.6667, 0.0697], ["N", 0.3333, 0.1667, 0.0697], ["N", 0.5, 0.5, 0.0697], ["N", 0.6667, 0.8333, 0.0697], ["N", 0.5, 0.0, 0.0697], ["N", 0.6667, 0.3333, 0.0697], ["N", 0.8333, 0.6667, 0.0697], ["N", 0.8333, 0.1667, 0.0697], ["Ga", 0.0, 0.5, 0.1119], ["Ga", 0.1667, 0.8333, 0.1119], ["Ga", 0.0, 0.0, 0.1119], ["Ga", 0.1667, 0.3333, 0.1119], ["Ga", 0.3333, 0.6667, 0.1119], ["Ga", 0.3333, 0.1667, 0.1119], ["Ga", 0.5, 0.5, 0.1119], ["Ga", 0.6667, 0.8333, 0.1119], ["Ga", 0.5, 0.0, 0.1119], ["Ga", 0.6667, 0.3333, 0.1119], ["Ga", 0.8333, 0.6667, 0.1119], ["Ga", 0.8333, 0.1667, 0.1119], ["N", 0.1667, 0.6667, 0.1257], ["N", 0.3333, 1.0, 0.1257], ["N", 0.1667, 0.1667, 0.1257], ["N", 0.3333, 0.5, 0.1257], ["N", 0.5, 0.8333, 0.1257], ["N", 0.5, 0.3333, 0.1257], ["N", 0.6667, 0.6667, 0.1257], ["N", 0.8333, 1.0, 0.1257], ["N", 0.6667, 0.1667, 0.1257], ["N", 0.8333, 0.5, 0.1257], ["N", 0.0, 0.8333, 0.1257], ["N", 1.0, 0.3333, 0.1257], ["Ga", 0.1667, 0.6667, 0.1678], ["Ga", 0.3333, 1.0, 0.1678], ["Ga", 0.1667, 0.1667, 0.1678], ["Ga", 0.3333, 0.5, 0.1678], ["Ga", 0.5, 0.8333, 0.1678], ["Ga", 0.5, 0.3333, 0.1678], ["Ga", 0.6667, 0.6667, 0.1678], ["Ga", 0.8333, 1.0, 0.1678], ["Ga", 0.6667, 0.1667, 0.1678], ["Ga", 0.8333, 0.5, 0.1678], ["Ga", 0.0, 0.8333, 0.1678], ["Ga", 1.0, 0.3333, 0.1678], ["N", 0.0, 0.5, 0.1816], ["N", 0.1667, 0.8333, 0.1816], ["N", 0.0, 0.0, 0.1816], ["N", 0.1667, 0.3333, 0.1816], ["N", 0.3333, 0.6667, 0.1816], ["N", 0.3333, 0.1667, 0.1816], ["N", 0.5, 0.5, 0.1816], ["N", 0.6667, 0.8333, 0.1816], ["N", 0.5, 0.0, 0.1816], ["N", 0.6667, 0.3333, 0.1816], ["N", 0.8333, 0.6667, 0.1816], ["N", 0.8333, 0.1667, 0.1816], ["Ga", 0.0, 0.5, 0.2237], ["Ga", 0.1667, 0.8333, 0.2237], ["Ga", 0.0, 0.0, 0.2237], ["Ga", 0.1667, 0.3333, 0.2237], ["Ga", 0.3333, 0.6667, 0.2237], ["Ga", 0.3333, 0.1667, 0.2237], ["Ga", 0.5, 0.5, 0.2237], ["Ga", 0.6667, 0.8333, 0.2237], ["Ga", 0.5, 0.0, 0.2237], ["Ga", 0.6667, 0.3333, 0.2237], ["Ga", 0.8333, 0.6667, 0.2237], ["Ga", 0.8333, 0.1667, 0.2237], ["N", 0.1667, 0.6667, 0.2375], ["N", 0.3333, 1.0, 0.2375], ["N", 0.1667, 0.1667, 0.2375], ["N", 0.3333, 0.5, 0.2375], ["N", 0.5, 0.8333, 0.2375], ["N", 0.5, 0.3333, 0.2375], ["N", 0.6667, 0.6667, 0.2375], ["N", 0.8333, 1.0, 0.2375], ["N", 0.6667, 0.1667, 0.2375], ["N", 0.8333, 0.5, 0.2375], ["N", 0.0, 0.8333, 0.2375], ["N", 1.0, 0.3333, 0.2375], ["H", 0.3333, 1.0, 0.2595], ["H", 0.1667, 0.1667, 0.2595], ["H", 0.3333, 0.5, 0.2595], ["H", 0.5, 0.8333, 0.2595], ["H", 0.6667, 0.6667, 0.2595], ["H", 0.6667, 0.1667, 0.2595], ["H", 0.8333, 0.5, 0.2595], ["H", 0.0, 0.8333, 0.2595], ["H", 1.0, 0.3333, 0.2595], ["P", 0.5211, 0.3982, 0.7947], ["La", 0.7475, 0.5934, 0.8502], ["O", 0.9712, 0.4669, 0.6428], ["O", 0.7464, 0.2785, 0.8986], ["O", 0.4998, 0.5414, 0.9616], ["O", 0.3124, 0.1371, 0.6445], ["O", 0.5628, 0.6257, 0.8528], ["O", 0.5863, 0.5993, 0.717], ["O", 0.9125, 0.3121, 0.7903], ["O", 0.788, 0.6889, 0.7552], ["O", 0.9958, 0.9739, 0.9601], ["La", 0.4684, 0.3335, 0.9274], ["O", 0.3742, 0.9146, 0.8537], ["P", 0.6176, 0.1946, 0.7176], ["O", 0.3873, 0.787, 0.8109], ["O", 0.4485, 0.098, 0.9106], ["La", 0.2807, 0.9428, 0.9394], ["O", 0.7109, 0.9362, 0.8999], ["O", 0.8523, 0.6722, 0.8957], ["O", 0.9998, 0.4284, 0.7332], ["O", 0.6278, 0.804, 0.9612], ["O", 0.9093, 0.5823, 0.8095], ["La", 0.1374, 0.9014, 0.8687], ["O", 0.5933, 0.3504, 0.7728], ["O", 0.1598, 0.739, 0.7003], ["O", 0.029, 0.9951, 0.8972], ["O", 0.1742, 0.8338, 0.6452], ["La", 0.2019, 0.5485, 0.9137], ["O", 0.6115, 0.0885, 0.6948], ["O", 0.2683, 0.5624, 0.8667], ["La", 0.3372, 0.5053, 0.6842], ["O", 0.6817, 0.9717, 0.8389], ["O", 0.7302, 0.342, 0.7108], ["O", 0.195, 0.7632, 0.9087], ["O", 0.9406, 0.8475, 0.8402], ["O", 0.0414, 0.373, 0.6846], ["O", 0.8171, 0.8256, 0.7093], ["O", 0.4721, 0.0468, 0.8077], ["P", 0.881, 0.3146, 0.8817], ["P", 0.0077, 0.3561, 0.6522], ["La", 0.5145, 0.7867, 0.866], ["O", 0.0461, 0.0312, 0.6455], ["O", 0.2146, 0.8783, 0.8123], ["P", 0.2108, 0.7416, 0.732], ["O", 0.1468, 0.0443, 0.7693], ["La", 0.9787, 0.844, 0.7906], ["O", 0.0949, 0.7026, 0.7539], ["O", 0.3771, 0.684, 0.6414], ["O", 0.6604, 0.3341, 0.9574], ["O", 0.2825, 0.3496, 0.9056], ["La", 0.365, 0.1006, 0.7654], ["La", 0.5199, 0.183, 0.8615], ["O", 0.1055, 0.2705, 0.8352], ["P", 0.5089, 0.819, 0.6526], ["La", 0.8566, 0.4668, 0.7659], ["O", 0.2304, 0.4882, 0.7944], ["La", 0.0739, 0.4797, 0.8272], ["O", 0.6376, 0.145, 0.7471], ["O", 0.0281, 0.5368, 0.9581], ["O", 0.6366, 0.2933, 0.6422], ["O", 0.8492, 0.1523, 0.9596], ["La", 0.7212, 0.0743, 0.7953], ["O", 0.4953, 0.8051, 0.685], ["O", 0.6219, 0.8795, 0.7614], ["La", 0.1077, 0.2384, 0.7841], ["O", 0.2989, 0.1343, 0.8589], ["P", 0.3596, 0.903, 0.8205], ["O", 0.4712, 0.1848, 0.7146], ["P", 0.0356, 0.3297, 0.7195], ["O", 0.3615, 0.2997, 0.7907], ["O", 0.815, 0.6041, 0.7077], ["O", 0.4973, 0.9469, 0.642], ["O", 0.9112, 0.0322, 0.7994], ["O", 0.4769, 0.4881, 0.6477], ["La", 0.4271, 0.6535, 0.7745], ["O", 0.1865, 0.3653, 0.7246], ["O", 0.1533, 0.3995, 0.6388], ["O", 0.1794, 0.3711, 0.961], ["O", 0.2143, 0.2585, 0.6734], ["O", 0.4766, 0.9719, 0.9624], ["La", 0.8284, 0.8304, 0.9234], ["O", 0.9787, 0.4746, 0.8845], ["La", 0.3579, 0.9667, 0.683], ["P", 0.4929, 0.6708, 0.9505], ["O", 0.2884, 0.6581, 0.7325], ["O", 0.9328, 0.1755, 0.7229], ["O", 0.5578, 0.3729, 0.8256], ["O", 0.9535, 0.242, 0.8959], ["O", 0.8146, 0.6388, 0.6445], ["La", 0.8526, 0.5148, 0.929], ["O", 0.5594, 0.5498, 0.7916], ["O", 0.1732, 0.0238, 0.6886], ["O", 0.3258, 0.9004, 0.7351], ["O", 0.5689, 0.3924, 0.8838], ["O", 0.303, 0.1583, 0.9591], ["La", 0.3385, 0.3845, 0.8569], ["O", 0.8447, 0.2736, 0.8503], ["O", 0.8208, 0.6648, 0.9592], ["O", 0.6463, 0.8334, 0.6419], ["La", 0.7045, 0.9599, 0.7198], ["P", 0.1856, 0.1187, 0.6633], ["La", 0.6637, 0.0766, 0.93], ["O", 0.8955, 0.2084, 0.6436], ["La", 0.0827, 0.1829, 0.9324], ["O", 0.4816, 0.6669, 0.9182], ["P", 0.7461, 0.6784, 0.7238], ["La", 0.9136, 0.0521, 0.8532], ["O", 0.362, 0.6706, 0.9624], ["La", 0.9864, 0.7814, 0.6767], ["La", 0.6434, 0.4384, 0.674]]}, "definitions": "The barrier for holes is the channel's valence edge less the insulator's, and that for electrons is the insulator's conduction edge less the channel's. By our own rule, the glass's valence edge passes over one filled level for every 20 anions, which in oxides usually puts it 0.2 to 0.7 eV under the highest, and with nitrogen can put it further. Its conduction edge passes over up to as many empty levels that are spread over fewer than ten atoms.", "run_times": ["r²SCAN and HSE06 on the channel's crystal (4 atoms): 11 s on 16 vCPUs (Intel Xeon).", "melt, quench and vibrations of the glass with PET-MAD, 6 runs (95 atoms): 1,522 to 2,296 s each on 4 vCPUs (AMD EPYC).", "r²SCAN relaxation of the glass in the DFT code, 6 runs (95 atoms): 286 to 818 s each on 16 vCPUs (AMD EPYC).", "levels of the glass in the DFT code, once with HSE06 and twice with dielectric-dependent PBE0, 6 runs (95 atoms): 222 to 416 s each on 16 vCPUs (AMD EPYC, Intel Xeon).", "melt and quench of the insulator on the channel with PET-MAD, 10 runs (278 atoms): 1,310 to 2,300 s each on 16 vCPUs (AMD EPYC).", "r²SCAN relaxation of the stack in the DFT code, 10 runs (368 atoms): 522 to 1,281 s each on 16 vCPUs (Intel Xeon)."]}